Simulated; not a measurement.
{"formula": "NaLiNb2Te4", "space_group": "P-3m1", "property": "spin–orbit splittings at the band edges", "method": {"name": "r²SCAN with spin–orbit coupling", "program": "dft", "known_error": "In our tests on 11 semiconductors with no atom heavier than tellurium, r²SCAN's split-off energies were typically 5% under the measured ones (in Carrier and Wei, arXiv:cond-mat/0403409), while its gaps are usually too narrow, and its spin splittings have had only one test against measurement (Sakano et al., arXiv:1205.3005)."}, "notes": ["The bands, and so the gap, were made self-consistent with spin–orbit coupling, with no atom moved.", "The crystal has an inversion, which with time reversal keeps every level twofold, so no band's spins are split.", "Coordinates of k are in the reciprocal axes of the conventional cell."], "caution": "The crystal's structure or ground state is in some doubt; see the notes after the results.", "values": {"r²SCAN_gap_without_the_coupling_eV": 0.59, "r²SCAN_gap_with_the_coupling_eV": 0.58, "valence_top_at": "Γ", "conduction_bottom_at": "near k = (0.19, 0.18, 0)", "valence_spin_splitting_meV": 0, "valence_spin_splitting_coefficient_α_eV_Å": 0, "conduction_spin_splitting_meV": 0, "conduction_spin_splitting_coefficient_α_eV_Å": 0}, "structure": {"cell": {"a": 3.809, "c": 15.416}, "sites": [["Na", "1a", 0, 0, 0], ["Li", "1b", 0, 0, 0.5], ["Nb", "2c", 0, 0, 0.2619], ["Te", "2d", "1/3", "2/3", 0.1475], ["Te", "2d", "1/3", "2/3", 0.3765]], "relaxed_in": "r²SCAN", "starting_structure": "a calculated one from the Open Quantum Materials Database"}, "ground_state": {"method": "r²SCAN", "program": "dft", "energy_above_hull_meV_per_atom": 24, "magnetic_order": "none"}, "notes_on_the_results": {"notes": ["Without the coupling, neither edge is a threefold level that lies clear of the other bands, so no split-off energy is given.", "The remaining notes are on the crystal's structure and ground state.", "Without spin–orbit coupling, a narrow gap in r²SCAN of a compound of Sb, Te, Hg or Tl can be too wide as well as too narrow."]}, "run_times": {"this_property": ["r²SCAN+SOC single point with band energies (8 atoms, 98 k-points, with a search for the band edges over many further k-points): 9 s on 16 vCPUs (Intel Xeon)."]}}